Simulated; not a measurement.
{"formula": "C2H6F3NOSi", "space_group": "P2_1/c", "property": "relaxed structure and formation energy", "method": {"name": "r²SCAN+rVV10", "program": "dft", "known_error": "On molecular and organic crystals with hydrogen in our tests, none with a Hubbard U, it put 14 formation energies 0.1 eV per atom below their measured enthalpies, and made volumes 5% too small, on average. Its competing phases and elements may have used any of our builds. Put on one zero, their energies agreed within 0.13 meV per atom in nine of ten, but about one magnetic run in fifty ended in another state."}, "notes": ["The hull is built from a list of measured and predicted phases of these elements, in the same method. Most of those were relaxed by a learned potential and then loosely by DFT, which in a few left the potential's cell as it was.", "The formation energy leaves out zero-point energy, which matters with so much hydrogen.", "The cohesive energy is relative to free atoms, and not to free molecules.", "An organic compound can lie far above the hull and still keep, since its bonds change only over high barriers.", "The groups are judged by their atoms' distances, and leave out bonds to metals.", "A label such as H1 counts that element's sites, in the structure's order.", "Our list of phases has no other structure of this formula, so none was compared.", "In a crystal of molecules, the gap in r²SCAN+rVV10 was typically 35 to 45% narrower than by G₀W₀ in our tests."], "structure": {"cell": {"a": 5.676, "b": 9.552, "c": 10.354, "beta": 107.68}, "sites": [["N", "4e", 0.1753, 0.1389, 0.2731], ["H", "4e", 0.0302, 0.5392, 0.1164], ["H", "4e", 0.0161, 0.1939, 0.0693], ["H", "4e", 0.0069, 0.0135, 0.1101], ["H", "4e", 0.1975, 0.6328, 0.3465], ["H", "4e", 0.1974, 0.5649, 0.8417], ["H", "4e", 0.2913, 0.0634, 0.4715], ["Si", "4e", 0.4297, 0.2191, 0.8079], ["C", "4e", -0.0133, 0.12, 0.1428], ["C", "4e", 0.1567, 0.0379, 0.3749], ["O", "4e", 0.1507, 0.2161, 0.8252], ["F", "4e", 0.359, 0.6866, 0.0955], ["F", "4e", 0.4529, 0.2177, 0.6586], ["F", "4e", 0.4679, 0.5661, 0.6421]], "relaxed_in": "r²SCAN+rVV10", "before_relaxation": {"source": "a measured one from the Crystallography Open Database", "space_group": "P2_1/c", "cell": {"a": 5.871, "b": 9.877, "c": 10.671, "beta": 107.79}, "sites": [["N", "4e", 0.1845, 0.1416, 0.2744], ["H", "4e", 0.007, 0.5631, 0.119], ["H", "4e", 0.018, 0.173, 0.082], ["H", "4e", 0.0186, 0.028, 0.1176], ["H", "4e", 0.148, 0.631, 0.342], ["H", "4e", 0.17, 0.5416, 0.841], ["H", "4e", 0.2704, 0.0705, 0.4574], ["Si", "4e", 0.4326, 0.2178, 0.8101], ["C", "4e", 0.0033, 0.1215, 0.147], ["C", "4e", 0.1565, 0.0482, 0.375], ["O", "4e", 0.1601, 0.2166, 0.8209], ["F", "4e", 0.3681, 0.6935, 0.0922], ["F", "4e", 0.4639, 0.2212, 0.6685], ["F", "4e", 0.4754, 0.5699, 0.643]]}}, "values": {"formation_energy_eV_per_atom": -1.127, "energy_above_hull_meV_per_atom": 318, "cohesive_energy_eV_per_atom": 4.31, "band_gap_eV": 6.22, "gap_is_direct": false, "least_direct_gap_eV": 6.25, "density_g_per_cm3": 1.8, "volume_Å3_per_atom": 9.55, "magnetic_order": "none", "covalent_groups_of_non_metals_per_formula_unit": {"C2H6F3NOSi": 1}, "dimensions_of_bonding": 0, "is_polar": false, "nearest_neighbours_Å": {"H–C": 1.09, "N–C": 1.46, "N–O": 1.51, "Si–F": 1.59}, "neighbours": {"N": "2 C at 1.46 Å, 1 O at 1.51 Å and 1 Si at 1.93 Å", "H1, H2, H3, H4, H5 and H6": "1 C at 1.09 Å", "Si": "3 F (2 at 1.59 and 1 at 1.60 Å), 1 O at 1.65 Å and 1 N at 1.93 Å", "C1 and C2": "3 H at 1.09 Å and 1 N at 1.46 Å", "O": "1 N at 1.51 Å and 1 Si at 1.65 Å (N–O–Si 75°)", "F1, F2 and F3": "1 Si at 1.59 to 1.60 Å"}, "lowest_mixture_of_other_formulas": [{"formula": "(NH4)2SiF6", "space_group": "P6_3mc", "share_of_atoms": 0.607, "formation_energy_eV_per_atom": -1.766, "structure_is_from": "the Materials Project"}, {"formula": "CH4", "space_group": "I-43m", "share_of_atoms": 0.179, "formation_energy_eV_per_atom": -0.258, "structure_is_from": "the Materials Project"}, {"formula": "SiO2", "space_group": "P3_221", "share_of_atoms": 0.107, "formation_energy_eV_per_atom": -3.055, "structure_is_from": "the Materials Project"}, {"formula": "C", "share_of_atoms": 0.107}], "energy_above_that_mixture_meV_per_atom": 318}, "measured": ["Measured at 133 K: a = 5.871 Å, b = 9.877 Å, c = 10.671 Å and β = 107.79° (Journal of the American Chemical Society, 2000; COD 4116000). The relaxed volume is 9.2% smaller. In the measured cell, the relaxed fractional coordinates put every atom but H within 0.12 Å of its measured place, and every H within 0.28 Å. A measured place of H is often rough, above all where it was found with X-rays, which hardly see H and put it too near the atom that it is bonded to.", "Measured: volume 10.52 Å³/atom (133 K, diffraction)."], "notes_on_the_results": {"notes": ["DFT reaches this structure both by itself and after a learned potential has taken the relaxation's first steps. No distortion of lower symmetry was looked for, except any that an order of spins or orbitals brings, so the crystal may be unstable against one.", "Its volume ends 9% smaller than in the measured structure from which it began. The calculation leaves out thermal and zero-point expansion.", "The strongest bonds, judged by their lengths, form separate H₆SiC₂ONF₃ groups, and the shortest contact between those is H–H at 2.27 Å. Between atoms other than H it is C–F at 3.09 Å.", "The formation energy is relative to N₂ molecules, H₂ molecules, diamond Si, graphite, O₂ molecules and F₂ molecules.", "The relaxed crystal is itself among the listed phases, and the Materials Project or the COD lists a sample in its space group.", "No moments survive from a start with parallel spins.", "The band gap is indirect, from a point near k = (0.29, 0.02, −0.24) to Γ. The least direct gap lies at Γ. Here k is in the reciprocal axes of the conventional cell."]}, "run_times": {"relaxation_and_ground_state": ["The learned potential PET-MAD, first guess at the structure, which DFT may not use (56 atoms): 40 s on 4 vCPUs (AMD EPYC).", "r²SCAN+rVV10 single point, 2 runs (56 atoms, 20 k-points, spin-polarised): 13 to 22 s each on 16 vCPUs (Intel Xeon).", "r²SCAN+rVV10 relaxation, 5 runs (56 atoms): from 11 s (20 k-points, 2 steps) to 22 s (72 k-points, 2 steps) on 16 vCPUs, summing to 85 s.", "r²SCAN+rVV10 single point with band energies, 2 runs (56 atoms, 20 k-points): 19 s (bands at 22 k-points) and 50 s (bands at 59 k-points) on 16 vCPUs (Intel Xeon).", "Together these used 53 vCPU-minutes."]}}